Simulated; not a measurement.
{"formula": "Ba2Mg3InGe4", "space_group": "P-4m2", "property": "Bader charges", "method": {"name": "r²SCAN, with Bader's analysis of the density", "program": "our DFT code", "known_error": "In our tests on over 100 crystals, our DFT code's and VASP's mean charges of an element differed by 0.01 e in the median, and by about 0.3 e at most, in perchlorates, where our DFT code's match a calculation with all the electrons."}, "notes": ["Sites are numbered by element in the order of the structure's list, and are given only where an element's atoms differ by 0.05 e or more.", "A Bader charge is not an oxidation state: in a salt it's usually smaller, and in an alloy it also counts how the atoms share the space.", "Our own script averages the atoms' charges, and gives any maximum of the density on a bond between two like atoms of a non-metal or metalloid to those atoms.", "Electrons between the atoms, as in an electride, count as an atom's unless the density has a maximum there."], "values": {"mean_charges_e": {"Ba": 1.23, "Mg": 1.5, "In": 0.11, "Ge": -1.77}, "charges_of_unlike_sites_e": {"Ge1": -1.69, "Ge2": -1.68, "Ge3": -1.86}, "mean_basin_volumes_Å3": {"Ba": 28.1, "Mg": 7.4, "In": 26.2, "Ge": 36.8}}, "structure": {"cell": {"a": 4.74, "c": 11.203}, "sites": [["Ba", "2g", 0, 0.5, 0.263], ["Mg", "1a", 0, 0, 0], ["Mg", "2g", 0, 0.5, 0.6183], ["In", "1b", 0.5, 0.5, 0], ["Ge", "1c", 0.5, 0.5, 0.5], ["Ge", "1d", 0, 0, 0.5], ["Ge", "2g", 0, 0.5, 0.8615]], "relaxed_in": "r²SCAN", "starting_structure": "a calculated one from the Alexandria database"}, "ground_state": {"method": "r²SCAN", "program": "our DFT code", "energy_above_hull_meV_per_atom": 34, "magnetic_order": "none"}, "run_times": {"this_property": ["Our DFT code, r²SCAN single point with Bader charges (10 atoms, 384 k-points): 38 s on 4 vCPUs (AMD EPYC)."]}}